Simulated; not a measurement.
{"formula": "La3RhSb", "space_group": "Pnma", "property": "electric field gradients and quadrupole couplings", "method": {"name": "r²SCAN+rVV10", "program": "dft", "known_error": "In our tests on 74 crystals, 83 quadrupole couplings of various elements lay typically 10% from the measured ones, and within 25% four times in five, though small ones can be far off."}, "notes": ["The gradients are for atoms at rest. Vzz is the tensor's principal value of largest size. A coupling is the size of eQVzz/h, for the isotope's tabulated quadrupole moment Q (Stone, IAEA, INDC(NDS)-0833, 2021). A site's number counts its element's sites in the structure's order.", "Spin–orbit coupling is left out, which can move the gradients at and beside Sb. In our tests it moved some heavy elements' by next to nothing, and Bi's in Bi₂Se₃ by over half.", "At La1, La2, La3 and Rh, a coarser mesh of k-points may change the gradient by up to a quarter, or by 0.04 × 10²¹ V/m² where it is small."], "caution": "Some of these results are doubtful; see the notes after them.", "structure": {"cell": {"a": 8.387, "b": 4.73, "c": 15.165}, "sites": [["La", "4c", 0.0345, 0.25, 0.1002], ["La", "4c", 0.1388, 0.25, 0.5088], ["La", "4c", 0.3069, 0.25, 0.7834], ["Rh", "4c", 0.1765, 0.25, 0.9363], ["Sb", "4c", 0.4161, 0.25, 0.1788]], "relaxed_in": "r²SCAN+rVV10", "starting_structure": "a calculated one from the Alexandria database"}, "values": {"sites": {"La1": {"Vzz_1e21_V_per_m2": 2.47, "asymmetry": 0.94, "isotope": "139La", "quadrupole_coupling_size_MHz": 12.3, "highest_NQR_line_MHz": 2.39}, "La2": {"Vzz_1e21_V_per_m2": 11.3, "asymmetry": 0.66, "isotope": "139La", "quadrupole_coupling_size_MHz": 56.5, "highest_NQR_line_MHz": 11.5}, "La3": {"Vzz_1e21_V_per_m2": 16.2, "asymmetry": 0.09, "isotope": "139La", "quadrupole_coupling_size_MHz": 80.5, "highest_NQR_line_MHz": 17.2}, "Rh": {"Vzz_1e21_V_per_m2": 20.6, "asymmetry": 0.09}, "Sb": {"Vzz_1e21_V_per_m2": -2.49, "asymmetry": 0.43, "Vzz_axis": "along a", "isotope": "121Sb", "quadrupole_coupling_size_MHz": 32.8, "highest_NQR_line_MHz": 9.51}}}, "ground_state": {"method": "r²SCAN+rVV10", "program": "dft", "energy_above_hull_meV_per_atom": 0, "magnetic_order": "none"}, "notes_on_the_results": {"notes": ["By Löwdin's projections, Sb's p orbital along the axis of Vzz holds 1.30 electrons, and the two across it 1.28 each on average. These counts move charge from anions to cations, so they compare only between sites with like neighbours, and to about 0.03 electron. In our tests an imbalance of under 0.2 electron followed the gradient poorly.", "Where the asymmetry is near 1, Vzz's sign and axis say little."]}, "run_times": {"this_property": ["r²SCAN+rVV10 single point with electric field gradients, 2 runs (20 atoms): 16 s (162 k-points) and 26 s (324 k-points) on 16 vCPUs (AMD EPYC).", "r²SCAN+rVV10 single point (20 atoms, 162 k-points): 26 s on 16 vCPUs (AMD EPYC).", "Together these used 18 vCPU-minutes."]}}